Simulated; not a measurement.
{"formula": "LiPdIO6", "space_group": "P-31c", "property": "electric field gradients and quadrupole couplings", "method": {"name": "r²SCAN", "program": "dft", "known_error": "In our tests on 74 crystals, 83 quadrupole couplings of various elements lay typically 10% from the measured ones, and within 25% four times in five, though small ones can be far off."}, "notes": ["The gradients are for atoms at rest. Vzz is the tensor's principal value of largest size. A coupling is the size of eQVzz/h, for the isotope's tabulated quadrupole moment Q (Stone, IAEA, INDC(NDS)-0833, 2021).", "Spin–orbit coupling is left out, which can move the gradients at and beside I. In our tests it moved some heavy elements' by next to nothing, and Bi's in Bi₂Se₃ by over half.", "The remaining notes are on the crystal's structure and ground state.", "In our tests on compounds of Rh, Ir, Pd, Pt or Au with oxygen or a halogen, the gap in r²SCAN was typically 30 to 50% narrower than HSE06's, which may itself be too wide."], "structure": {"cell": {"a": 5.088, "c": 9.332}, "sites": [["Li", "2b", 0, 0, 0], ["Pd", "2c", "1/3", "2/3", 0.25], ["I", "2d", "2/3", "1/3", 0.25], ["O", "12i", 0.0146, 0.3667, 0.6368]], "relaxed_in": "r²SCAN", "starting_structure": "a calculated one from the Alexandria database"}, "values": {"sites": {"Li": {"Vzz_1e21_V_per_m2": -0.025, "asymmetry": 0.0, "isotope": "7Li", "quadrupole_coupling_size_MHz": 0.024, "highest_NQR_line_MHz": 0.012}, "Pd": {"Vzz_1e21_V_per_m2": null}, "I": {"Vzz_1e21_V_per_m2": 6.24, "asymmetry": 0.0, "Vzz_axis": "along c", "isotope": "127I", "quadrupole_coupling_size_MHz": 104, "highest_NQR_line_MHz": 31.1}, "O": {"Vzz_1e21_V_per_m2": -15.5, "asymmetry": 0.58, "isotope": "17O", "quadrupole_coupling_size_MHz": 9.61, "highest_NQR_line_MHz": 2.72}}}, "ground_state": {"method": "r²SCAN", "program": "dft", "energy_above_hull_meV_per_atom": 13, "magnetic_order": "none"}, "notes_on_the_results": {"notes": ["In 10²¹ V/m², Vzz comes out as −0.94 (asymmetry 0.00) at Pd. That isn't given as a value, since it's what is left of large parts that cancel, on which our codes have disagreed.", "By Löwdin's projections, I's p orbital along the axis of Vzz holds 0.82 electrons, and the two across it 0.84 each on average. These counts move charge from anions to cations, so they compare only between sites with like neighbours, and to about 0.03 electron. In our tests an imbalance of under 0.2 electron followed the gradient poorly."]}, "run_times": {"this_property": ["r²SCAN single point with electric field gradients (18 atoms, 256 k-points): 23 s on 4 vCPUs (Intel Xeon).", "r²SCAN single point (18 atoms, 256 k-points): 33 s on 4 vCPUs (Intel Xeon).", "Together these used 3.7 vCPU-minutes."]}}